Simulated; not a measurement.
{"formula": "La2MgN2I2", "space_group": "I4/mmm", "property": "relaxed structure and formation energy", "method": {"name": "r²SCAN+rVV10", "program": "dft", "known_error": "On layered crystals in our tests, it missed measured formation enthalpies by 0.08 eV per atom and volumes by 1.9% on average. Its competing phases and elements may have used any of our builds. Put on one zero, their energies agreed within 0.13 meV per atom in nine of ten, but about one magnetic run in fifty ended in another state."}, "notes": ["The values with spin–orbit coupling rest on a further run, with no atom moved. All the others leave it out.", "The hull is built from a list of measured and predicted phases of these elements, in the same method. Most of those were relaxed by a learned potential and then loosely by DFT, which in a few left the potential's cell as it was.", "Our list of phases has no other structure of this formula, so none was compared."], "caution": "Some of these results are doubtful; see the notes after them.", "structure": {"cell": {"a": 4.175, "c": 19.304}, "sites": [["La", "4e", 0, 0, 0.4209], ["Mg", "2a", 0, 0, 0], ["N", "4c", 0, 0.5, 0], ["I", "4e", 0, 0, 0.1721]], "relaxed_in": "r²SCAN+rVV10", "before_relaxation": {"source": "a calculated one from the Alexandria database", "space_group": "I4/mmm", "cell": {"a": 4.194, "c": 21.106}, "sites": [["La", "4e", 0, 0, 0.4273], ["Mg", "2a", 0, 0, 0], ["N", "4c", 0, 0.5, 0], ["I", "4e", 0, 0, 0.1594]]}}, "values": {"formation_energy_eV_per_atom": -1.586, "energy_above_hull_meV_per_atom": 8, "cohesive_energy_eV_per_atom": 4.84, "band_gap_eV": 0.76, "gap_is_direct": false, "least_direct_gap_eV": 1.35, "density_g_per_cm3": 5.76, "volume_Å3_per_atom": 24.03, "magnetic_order": "none", "formation_energy_with_spin_orbit_eV_per_atom": -1.579, "band_gap_with_spin_orbit_eV": 0.76, "least_direct_gap_with_spin_orbit_eV": 1.32, "dimensions_of_bonding": 2, "is_polar": false, "nearest_neighbours_Å": {"Mg–N": 2.09, "La–N": 2.59, "Mg–I": 3.32}, "neighbours": {"La": "4 N at 2.59 Å, 1 La at 3.05 Å, 4 Mg at 3.32 Å and 4 I at 3.46 Å [LaN₄I₄ square antiprism]", "Mg": "4 N at 2.09 Å, 2 I at 3.32 Å and 8 La at 3.32 Å [MgN₄I₂ octahedron, uneven bonds]", "N": "2 Mg at 2.09 Å (180° apart) and 4 La at 2.59 Å", "I": "1 Mg at 3.32 Å and 4 La at 3.46 Å"}, "lowest_mixture_of_other_formulas": [{"formula": "La2NI3", "space_group": "P-1", "share_of_atoms": 0.571, "formation_energy_eV_per_atom": -1.859, "structure_is_by_analogy": true}, {"formula": "Mg3N2", "space_group": "Ia-3", "share_of_atoms": 0.238, "formation_energy_eV_per_atom": -0.961, "structure_is_from": "the Materials Project"}, {"formula": "LaN", "space_group": "I4mm", "share_of_atoms": 0.191, "formation_energy_eV_per_atom": -1.593, "structure_is_from": "our own calculations"}], "energy_above_that_mixture_meV_per_atom": 8}, "notes_on_the_results": {"notes": ["DFT reaches this structure both by itself and after a learned potential has taken the relaxation's first steps. No distortion of lower symmetry was looked for, except any that an order of spins or orbitals brings, so the crystal may be unstable against one.", "Through its 4 N and 4 I, La shares faces with 5 La and 4 Mg, and corners with 8 La. Through its 4 N and 2 I, Mg shares faces with 8 La, and corners with 4 Mg (Mg–N–Mg 180°).", "The strongest bonds, judged by their lengths, form layers, and the shortest contact between those is I–I at 4.21 Å.", "The formation energy is relative to double hcp La, hcp Mg, N₂ molecules and solid I₂.", "The LaN in the mixture lies 10 meV per atom below a measured form, which is in space group Fm-3m (COD 1537959).", "No moments survive from a start with parallel spins.", "The band gap is indirect, from the zone-boundary point k = (0.5, 0.5, 0.5) to the zone-boundary point k = (0, 0, 1). The least direct gap lies at the zone-boundary point k = (0, 0, 1). Here k is in the reciprocal axes of the conventional cell.", "At its size, the gap in r²SCAN+rVV10 is typically 20 to 40% too narrow, by our tests, and can be under half the real one."]}, "run_times": {"relaxation_and_ground_state": ["The learned potential PET-MAD, first guess at the structure, which DFT may not use (7 atoms): 12 s on 4 vCPUs (AMD EPYC).", "r²SCAN+rVV10 single point, 5 runs (7 atoms): from 6 s (72 k-points) to 16 s (392 k-points) on 4 vCPUs (Intel Xeon), summing to 53 s.", "r²SCAN+rVV10 relaxation, 3 runs (7 atoms): from 11 s (64 k-points, 4 steps) to 17 s (100 k-points, 7 steps) on 4 vCPUs (Intel Xeon), summing to 40 s.", "r²SCAN+rVV10 relaxation (7 atoms, 243 k-points, 2 steps): 12 s on 16 vCPUs (Intel Xeon).", "r²SCAN+rVV10 single point with band energies, 2 runs (7 atoms, 128 k-points): 7 s (bands at 32 k-points) and 17 s (bands at 94 k-points) on 4 vCPUs (Intel Xeon).", "r²SCAN+rVV10+SOC single point with band energies (7 atoms, 72 k-points, bands at 11 k-points): 8 s on 16 vCPUs (Intel Xeon).", "Together these used 14 vCPU-minutes."]}}